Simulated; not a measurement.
{"formula": "Na2NiF4", "space_group": "Pbca", "property": "electric field gradients and quadrupole couplings", "method": {"name": "r²SCAN+U (U = 2.4 eV on Ni)", "program": "our DFT code", "known_error": "In our tests on 74 crystals, none a known magnet or with a U, 83 quadrupole couplings lay typically 10% from the measured ones, but small ones can be far off, and in four salts with nearly degenerate d orbitals Fe's Mössbauer splittings were mostly 1.6 to 3 times too large."}, "notes": ["The gradients are for atoms at rest. Vzz is the tensor's principal value of largest size. A coupling is the size of eQVzz/h, for the isotope's tabulated quadrupole moment Q (Stone, IAEA, INDC(NDS)-0833, 2021). A site's number counts its element's sites in the structure's order.", "The gradient at Ni is less sure than the known error says. In our repeats of gradients over 0.3 × 10²¹ V/m² that passed our other checks, our DFT code's and VASP's sizes differed by over a quarter at 17 of 48 sites of Ni and 12 of 44 of Ir, against 4% of all others.", "The gradients are those of the magnetic state, whose order, uneven filling of the orbitals or slight distortion can give a site a gradient or an asymmetry that the structure's symmetry forbids. Where it makes a site's atoms differ, the largest is given. An NQR line leaves out the hyperfine field of that order, which would split it.", "The remaining notes are on the crystal's structure and ground state.", "In our tests on five chlorides and bromides, the gap in r²SCAN with a U was up to 1.5 eV too narrow. We have tested no fluoride, whose gap may be several eV too narrow.", "r²SCAN+U can choose the wrong magnetic order, or give one to a crystal that really has none."], "values": {"sites": {"Na": {"Vzz_1e21_V_per_m2": 0.47, "asymmetry": 0.31, "Vzz_axis": "at 75° to its shortest bond (to F)", "isotope": "23Na", "quadrupole_coupling_size_MHz": 1.18, "highest_NQR_line_MHz": 0.599}, "Ni": {"Vzz_1e21_V_per_m2": -3.81, "asymmetry": 0.07, "isotope": "61Ni", "quadrupole_coupling_size_MHz": 14.9, "highest_NQR_line_MHz": 7.47}, "F1": {"Vzz_1e21_V_per_m2": 6.23, "asymmetry": 0.07}, "F2": {"Vzz_1e21_V_per_m2": 8.37, "asymmetry": 0.09}}}, "structure": {"cell": {"a": 5.382, "b": 5.605, "c": 11.386}, "sites": [["Na", "8c", 0.0043, 0.0696, 0.3477], ["Ni", "4a", 0, 0, 0], ["F", "8c", 0.0948, 0.035, 0.8333], ["F", "8c", 0.1944, 0.1992, 0.5367]], "relaxed_in": "r²SCAN+U (U = 2.4 eV on Ni)", "starting_structure": "a calculated one from the Alexandria database"}, "ground_state": {"method": "r²SCAN+U", "program": "our DFT code", "energy_above_hull_meV_per_atom": 15, "magnetic_order": "antiferromagnetic"}, "notes_on_the_results": {"notes": ["The remaining notes are on the crystal's structure and ground state.", "Another structure of this formula, one built by analogy with a form of Na₂CuF₄, in space group Pbam, lies 15 meV per atom below the crystal."]}, "run_times": {"this_property": ["Our DFT code, r²SCAN+U single point with electric field gradients (28 atoms, 120 k-points, spin-polarised): 2.0 min on 16 vCPUs (Intel Xeon)."]}}